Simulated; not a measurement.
{"material": "amorphous Zr₅₄Y₄₆ oxynitride with 5% N", "family": "amorphous high-κ oxides", "design": {"base": "Zr", "second": "Y", "second_percent": 46, "third": null, "third_percent": 0, "fourth": null, "fourth_percent": 0, "nitrogen": 5}, "nominal_atomic_percent": {"N": 3.17, "O": 60.16, "Y": 16.87, "Zr": 19.8}, "method": "One cell of this glass, which learned potentials quenched from the melt and DFT then relaxed. One cell's values scatter about the glass's. Springs kept the hot anions from pairing. So fast a quench leaves more disorder than a real glass has, and the composition may really crystallise or unmix. VASP then calculated the cells in r²SCAN+rVV10 at one k-point, without spin. A learned potential proposes how the ions follow a strain or a field, and directions in which it slides are pinned. That can leave one cell's modulus a fifth too high. The moduli are Voigt's averages, an upper bound. Neighbours are counted within 1.32 times the cation's usual distance to its three nearest anions, and their means are over the cations. The mean bond length averages each kind of bond's median. The formation energy is from the elements' crystals and molecules, with no correction. The electrons' responses are plain r²SCAN's. The spectrum is of independent electrons on a finer mesh, with the empty bands raised by HSE06's shift. Tauc's line is fitted where α is 30,000 to 200,000 per cm, and no gap is given where it ends well below the cells' lowest transitions. The index is at 633 nm, from ε∞ in a finite field, with that spectrum's dispersion.", "check_against_measurements": {"summary": "Against measurements on dense films and bulk glasses of oxides and oxynitrides, this method's mean error, and its root-mean-square error in a change, were: density 1% low and 5% (45 cases); Young's modulus 18% low and 21% (29 cases); index 1% high and 3% (34 cases); dielectric constant κ 3% low and 37% (76 cases); Tauc gap 13% low and 23% (31 cases, and 1 with no value). Over amorphous materials of all sorts, they were 1% high and 2% for 50 bond lengths, and 1% high and 13% for 53 coordination numbers. No formation energy or thermal conductivity was compared.", "properties": {"density": {"bar": "met", "least_change_taken_as_resolved": "12%"}, "Young's modulus": {"bar": "missed, with an error in a change of 21% (23% among films), against a bar of 11% and 64% for predicting no change", "least_change_taken_as_resolved": "26%"}, "refractive index": {"bar": "missed, with an error in a change of 4.1% among films, against a bar of 3.5% and 19% for predicting no change", "least_change_taken_as_resolved": "7%"}, "dielectric constant κ": {"bar": "missed, with an error in a change of 37% (45% among films), against a bar of 15% and 90% for predicting no change", "least_change_taken_as_resolved": "57%"}, "Tauc gap": {"bar": "missed, with an error in a change of 23%, against a bar of 9% and 39% for predicting no change", "least_change_taken_as_resolved": "26%"}, "mean bond length": {"bar": "missed, with an error in a change of 2.7% among films, against a bar of 2% and 22% for predicting no change", "least_change_taken_as_resolved": "4%"}, "mean coordination number": {"bar": "missed, with an error in a change of 13% (15% among films), against a bar of 10% and 69% for predicting no change", "least_change_taken_as_resolved": "17%"}}}, "known_limit": "In the comparison with measurements, five of nine films with much La or Zr had a calculated κ of 1.6 to 1.8 times the measured one, though two of LaLuO₃ had a third too little. So a rise in κ that comes from adding either may not be real.", "atoms_in_the_cell": {"N": 4, "O": 61, "Y": 18, "Zr": 20}, "density_g_per_cm3": 5.177, "youngs_modulus_gpa": 122.59, "mean_coordination": 6.368, "mean_bond_length_angstrom": 2.215, "formation_energy_ev_per_atom": -3.621, "bulk_modulus_gpa": 104.685, "shear_modulus_gpa": 46.975, "failures": [], "structure_from_the_learned_potential": {"cubic_cell_side_angstrom": 11.27, "positions_angstrom": {"N": [[9.728, 10.079, 1.264], [7.674, 7.559, 6.003], [0.493, 3.389, 3.674], [9.015, 4.661, 4.064]], "O": [[6.514, 3.748, 4.353], [4.766, 1.837, 5.122], [5.578, 6.181, 3.366], [1.385, 5.668, 4.33], [7.383, 9.744, 2.753], [7.173, 1.112, 3.969], [0.958, 10.241, 10.651], [7.671, 0.904, 0.978], [11.254, 11.173, 6.748], [11.215, 5.812, 1.767], [10.093, 2.449, 5.887], [2.397, 10.199, 5.698], [5.501, 1.641, 10.093], [3.027, 7.582, 3.637], [7.337, 9.498, 11.077], [2.471, 9.75, 8.625], [1.456, 7.268, 9.641], [2.922, 1.684, 11.118], [8.17, 1.75, 9.449], [6.619, 4.413, 7.301], [9.787, 9.939, 8.865], [4.714, 8.043, 8.379], [4.473, 9.89, 10.639], [8.566, 4.603, 1.301], [6.736, 3.938, 10.245], [10.687, 1.015, 9.411], [3.693, 4.382, 4.597], [1.996, 1.226, 8.553], [0.855, 4.252, 9.51], [6.368, 3.326, 1.686], [3.772, 2.929, 2.208], [10.281, 5.48, 6.501], [4.921, 8.904, 2.322], [4.695, 0.529, 2.443], [4.576, 2.577, 7.661], [2.695, 10.467, 1.431], [1.074, 9.358, 3.275], [1.251, 3.584, 1.155], [10.342, 8.142, 6.811], [4.537, 11.039, 7.366], [1.322, 8.084, 0.972], [7.443, 2.007, 6.684], [7.453, 7.617, 8.812], [2.762, 5.747, 1.877], [1.554, 2.685, 6.25], [6.415, 6.938, 0.928], [3.811, 7.312, 11.213], [3.479, 4.545, 10.144], [5.062, 9.878, 5.059], [8.104, 7.039, 3.245], [2.007, 7.781, 6.516], [9.983, 2.719, 0.383], [10.736, 7.601, 4.135], [9.448, 2.039, 3.127], [2.344, 0.903, 3.906], [0.585, 0.823, 1.829], [10.051, 10.802, 4.195], [4.69, 7.48, 5.806], [4.16, 5.216, 7.0], [1.642, 5.2, 6.833], [7.937, 10.554, 6.939]], "Y": [[5.825, 8.046, 10.279], [8.319, 8.238, 1.411], [4.625, 3.263, 0.048], [6.232, 0.206, 5.932], [0.263, 9.383, 5.363], [1.756, 5.608, 11.124], [0.669, 2.389, 10.596], [9.34, 0.973, 7.511], [0.481, 6.718, 7.783], [6.305, 8.186, 4.271], [2.91, 1.028, 6.166], [3.305, 9.893, 3.583], [0.165, 1.267, 4.224], [8.973, 11.036, 10.618], [5.811, 10.556, 1.075], [2.632, 3.812, 8.218], [3.875, 0.384, 9.407], [6.081, 6.58, 7.352]], "Zr": [[0.277, 4.125, 5.619], [3.041, 6.245, 5.523], [8.566, 8.759, 7.591], [3.767, 9.1, 6.896], [0.657, 10.871, 8.646], [2.605, 1.143, 1.8], [5.513, 2.177, 3.21], [6.57, 2.747, 8.63], [2.514, 8.763, 10.53], [7.32, 5.174, 2.814], [1.058, 7.199, 2.867], [4.455, 7.029, 1.904], [10.485, 3.926, 2.075], [2.294, 4.156, 3.04], [0.518, 10.063, 1.4], [8.42, 2.806, 4.765], [8.756, 0.004, 2.741], [9.276, 6.601, 5.077], [5.147, 3.735, 6.007], [7.957, 2.88, 0.25]]}}, "structure_relaxed_by_dft": {"cubic_cell_side_angstrom": 11.265, "positions_angstrom": {"N": [[9.722, 10.059, 1.263], [7.67, 7.569, 5.996], [0.487, 3.38, 3.676], [9.002, 4.659, 4.06]], "O": [[6.5, 3.745, 4.346], [4.758, 1.826, 5.127], [5.578, 6.184, 3.381], [1.385, 5.659, 4.327], [7.374, 9.741, 2.744], [7.165, 1.103, 3.975], [0.943, 10.244, 10.644], [7.686, 0.891, 0.975], [0.004, 11.179, 6.728], [11.222, 5.8, 1.762], [10.091, 2.45, 5.882], [2.406, 10.192, 5.687], [5.509, 1.637, 10.116], [3.041, 7.579, 3.633], [7.331, 9.488, 11.062], [2.467, 9.756, 8.62], [1.463, 7.275, 9.634], [2.929, 1.696, 11.11], [8.153, 1.735, 9.44], [6.614, 4.409, 7.291], [9.816, 9.923, 8.855], [4.704, 8.036, 8.385], [4.476, 9.885, 10.629], [8.562, 4.597, 1.289], [6.727, 3.944, 10.235], [10.672, 1.023, 9.396], [3.69, 4.379, 4.598], [1.993, 1.236, 8.55], [0.846, 4.268, 9.51], [6.367, 3.32, 1.683], [3.78, 2.93, 2.206], [10.267, 5.465, 6.508], [4.923, 8.904, 2.309], [4.681, 0.528, 2.437], [4.568, 2.575, 7.672], [2.69, 10.46, 1.409], [1.083, 9.355, 3.274], [1.258, 3.562, 1.166], [10.327, 8.122, 6.785], [4.535, 11.036, 7.369], [1.321, 8.08, 0.97], [7.438, 2.017, 6.676], [7.449, 7.616, 8.808], [2.757, 5.744, 1.878], [1.556, 2.692, 6.253], [6.411, 6.912, 0.944], [3.803, 7.306, 11.215], [3.468, 4.543, 10.14], [5.061, 9.878, 5.055], [8.109, 7.044, 3.244], [2.003, 7.783, 6.514], [9.984, 2.711, 0.37], [10.747, 7.589, 4.13], [9.438, 2.038, 3.125], [2.344, 0.907, 3.904], [0.581, 0.825, 1.829], [10.041, 10.789, 4.198], [4.69, 7.482, 5.807], [4.158, 5.218, 7.002], [1.639, 5.207, 6.834], [7.93, 10.563, 6.963]], "Y": [[5.816, 8.031, 10.284], [8.318, 8.227, 1.402], [4.631, 3.279, 0.052], [6.229, 0.201, 5.937], [0.274, 9.37, 5.362], [1.752, 5.62, 11.112], [0.674, 2.388, 10.585], [9.342, 0.987, 7.508], [0.472, 6.71, 7.793], [6.305, 8.197, 4.257], [2.903, 1.023, 6.174], [3.311, 9.903, 3.573], [0.163, 1.263, 4.236], [8.98, 11.028, 10.607], [5.817, 10.565, 1.065], [2.626, 3.813, 8.214], [3.875, 0.396, 9.41], [6.073, 6.573, 7.353]], "Zr": [[0.277, 4.124, 5.621], [3.04, 6.241, 5.523], [8.563, 8.758, 7.586], [3.763, 9.094, 6.897], [0.651, 10.862, 8.643], [2.598, 1.15, 1.792], [5.502, 2.178, 3.214], [6.564, 2.752, 8.624], [2.52, 8.774, 10.533], [7.316, 5.177, 2.807], [1.069, 7.193, 2.864], [4.446, 7.02, 1.916], [10.474, 3.92, 2.071], [2.287, 4.144, 3.033], [0.52, 10.06, 1.404], [8.412, 2.799, 4.767], [8.748, 0.003, 2.743], [9.277, 6.605, 5.082], [5.142, 3.727, 6.002], [7.955, 2.874, 0.245]]}}, "run_times": ["melt and quench on the learned potential PET-MAD-S 1.6 (with VASP's single points, to correct its pressure), 6 runs (101 to 103 atoms): 5,055 to 13,299 s each on 4 vCPUs (AMD EPYC).", "r²SCAN+rVV10 relaxation in VASP, 6 runs (101 to 103 atoms): 377 to 1,090 s each on 16 vCPUs (AMD EPYC).", "r²SCAN response to a field in VASP, 4 runs (101 atoms): 1,701 to 2,495 s each on 16 vCPUs (AMD EPYC).", "r²SCAN+rVV10 force constants in VASP, 4 runs (101 atoms): 560 to 722 s each on 16 vCPUs (AMD EPYC, Intel Xeon).", "r²SCAN+rVV10 elastic constants in VASP, 6 runs (101 to 103 atoms): 808 to 1,719 s each on 16 vCPUs (AMD EPYC).", "HSE06 levels in VASP, 4 runs (101 atoms): 304 to 435 s each on 16 vCPUs (AMD EPYC).", "r²SCAN optical spectrum in VASP, 4 runs (101 atoms): 590 to 1,301 s each on 16 vCPUs (AMD EPYC, Intel Xeon)."]}